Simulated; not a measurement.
{"formula": "HgP2", "space_group": "R3m", "property": "effective masses", "method": {"name": "r²SCAN+rVV10 without spin–orbit coupling or phonons, as the bare bands' conductivity masses, averaged over each edge's carriers at 300 K", "program": "The DFT code and BoltzTraP2 26.3.1", "known_error": "In our tests against HSE06 with spin–orbit coupling, r²SCAN's mean masses were 8% off for the electrons of 12 semiconductors and 13% off for the holes of nine, which were mostly too light."}, "notes": ["A carrier's mass is the harmonic mean over directions.", "The distance to the next band is the least at one k-point, among the states within 0.1 eV of the edge.", "Spin–orbit coupling on its heavy atoms can change the masses markedly.", "Coordinates of k are in the reciprocal axes of the conventional cell.", "The remaining notes are on the crystal's structure and ground state.", "Without spin–orbit coupling, a narrow gap in r²SCAN+rVV10 of a compound of Sb, Te, Hg or Tl can be too wide as well as too narrow."], "caution": "Some of these results are doubtful; see the notes after them.", "structure": {"cell": {"a": 3.263, "c": 22.164}, "sites": [["Hg", "3a", 0, 0, 0], ["P", "3a", 0, 0, 0.1975], ["P", "3a", 0, 0, 0.4753]], "relaxed_in": "r²SCAN+rVV10", "starting_structure": "a calculated one from the Alexandria database"}, "values": {"electron_mass_mₑ": 0.23, "electron_masses_by_direction_mₑ": {"in the ab plane": 0.19, "along c": 0.36}, "electron_density_of_states_mass_mₑ": 1.0, "effective_density_of_conduction_states_at_300_K_per_cm3": 2.6e+19, "conduction_bottom_at": "near k = (0.35, 0, 1.24)", "distance_to_the_next_conduction_band_eV": 0.92, "hole_mass_mₑ": 0.62, "hole_masses_by_direction_mₑ": {"in the ab plane": 0.44, "along c": 3.5}, "hole_density_of_states_mass_mₑ": 7.0, "effective_density_of_valence_states_at_300_K_per_cm3": 4.7e+20, "valence_top_at": "near k = (0.37, 0.23, 1.13)", "distance_to_the_next_valence_band_eV": 1.92}, "ground_state": {"method": "r²SCAN+rVV10", "program": "dft", "energy_above_hull_meV_per_atom": 41, "magnetic_order": "none"}, "notes_on_the_results": {"notes": ["HSE06 puts the conduction bottom at zone-boundary point k = (0, 0.5, 1), so the electrons' masses may differ from these.", "HSE06 puts the valence top near k = (0.37, 0.25, 0.5), so the holes' masses may differ from these.", "The remaining notes are on the crystal's structure and ground state.", "Another structure of this formula, one built by analogy with a form of CdP₂, in space group Pna2_1, lies 37 meV per atom below the crystal."]}, "run_times": {"this_property": ["r²SCAN+rVV10 single point with band energies, 6 runs (3 atoms, 432 k-points): from 6 s (bands at 2 k-points) to 10 s (bands at 320 k-points) on 4 vCPUs (AMD EPYC), summing to 52 s.", "BoltzTraP2, band interpolation and Boltzmann transport (3 atoms, 2 bands, 577 irreducible k-points): 7 s on 4 vCPUs (AMD EPYC).", "Together these used 3.9 vCPU-minutes."]}}